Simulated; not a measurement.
{"formula": "AuSn2", "space_group": "I4/mcm", "property": "Mössbauer parameters", "of": {"nucleus": "197Au"}, "method": {"name": "r²SCAN", "program": "dft", "known_error": "Those of linear gold(I) were 11 to 38% too small, and those of square-planar gold(III) up to 1.9 mm/s off, most of all where the measured one is near zero."}, "notes": ["Spin–orbit coupling is left out, which can move the gradients at and beside Au and Sn. In our tests it moved some heavy elements' by next to nothing, and Bi's in Bi₂Se₃ by over half.", "The line was fitted to shifts from −1.47 to +2.45 mm/s, so one outside that range may be further off.", "The remaining notes are on the crystal's structure and ground state.", "r²SCAN puts grey tin, the reference for Sn, about 0.1 eV per atom too far below white tin, the metal (against the real difference in Mehl et al., arXiv:2010.07168). So a metal's formation energy can be about 0.1 eV too high for each Sn atom, as our fit to measured intermetallics also finds, with a wide scatter. That changes its energy above the hull only where elemental Sn is a competing phase."], "values": {"sites": {"Au": {"isomer_shift_mm_per_s": null, "quadrupole_splitting_mm_per_s": 0.79, "Vzz_1e21_V_per_m2": 7.42, "asymmetry": 0, "Vzz_axis": "along c (towards a neighbouring Au)"}}}, "structure": {"cell": {"a": 6.607, "c": 6.584}, "sites": [["Au", "4a", 0, 0, 0.25], ["Sn", "8h", 0.1634, 0.6634, 0]], "relaxed_in": "r²SCAN", "starting_structure": "a guess, made by putting other elements into another crystal's structure, and relaxing or resizing it with learned potentials"}, "ground_state": {"method": "r²SCAN", "program": "dft", "energy_above_hull_meV_per_atom": 139, "magnetic_order": "none"}, "notes_on_the_results": {"notes": ["The parameters are for atoms at rest. Velocities are for the γ ray of 77.3 keV. The splitting has the sign of eQVzz, for the ground level's tabulated quadrupole moment Q of +547 mb (Stone, IAEA, INDC(NDS)-0833, 2021).", "At Au the isomer shift comes out as +3.37 mm/s.", "By Löwdin's projections in the DFT code, Au's d orbitals hold 9.62 electrons, and dxy + dx²−y² − (dxz + dyz)/2 − dz² is −0.04, with z along the axis of Vzz. These counts move charge from anions to cations, so they compare only between sites with like neighbours, and to about 0.03 electron. A positive imbalance makes Vzz more positive, but uneven p orbitals, which aren't counted, often outweigh it.", "The isomer shift is against a source in Pt, from the density at the nucleus by a straight line that is fitted to the measured shifts of 12 sites. It misses those by nearly a fifth of their range, so the shift isn't given as a value.", "The remaining notes are on the crystal's structure and ground state.", "Another structure of this formula, a measured one (COD 7209398) in space group Pbca, lies 131 meV per atom below the crystal."]}, "run_times": {"this_property": ["r²SCAN single point with electric field gradients (6 atoms, 14×14×14 k-mesh): 73 s on 4 vCPUs (Intel Xeon).", "r²SCAN single point with electric field gradients on a coarser k-mesh as a check (6 atoms, 11×11×11 k-mesh): 41 s on 4 vCPUs (Intel Xeon).", "r²SCAN single point (6 atoms, 9×9×9 k-mesh): 16 s on 4 vCPUs (Intel Xeon).", "Together these used 8.7 vCPU-minutes."]}}